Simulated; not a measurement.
{"formula": "Tl2NpO4", "space_group": "I4/mmm", "property": "magnetic ground state among collinear orders", "method": {"name": "r²SCAN+U (U = 1 eV on Np)", "program": "dft", "known_error": "Our tests don't give its error for the magnetic order of a compound of Np or Pu, and it can choose the wrong order, or give one to a crystal that really has none."}, "notes": ["The moments are spins alone, and a site's is that within a sphere whose radius is about 0.4 of its atom's shortest bond.", "A label such as O2 counts that element's sites, in the structure's order.", "The values with spin–orbit coupling rest on a further run, with no atom moved and the spins started along c. All the others leave it out. A small change in an actinide's spin doesn't show that the coupling matters little.", "The moments on neptunium are the spins alone, without the orbital moment, which opposes the spin and is usually as large or larger. The real moments on neptunium, and their order, may be quite different, or they may vanish.", "With spin–orbit coupling a gap in r²SCAN+U is usually too narrow, so it needn't be nearer the real one than the gap without."], "caution": "Some of these results are doubtful; see the notes after them.", "structure": {"cell": {"a": 4.341, "c": 13.882}, "sites": [["Tl", "4e", 0, 0, 0.3501], ["Np", "2a", 0, 0, 0], ["O", "4c", 0, 0.5, 0], ["O", "4e", 0, 0, 0.1357]], "relaxed_in": "r²SCAN+U (U = 1 eV on Np)", "starting_structure": "a calculated one from the Alexandria database"}, "values": {"magnetic_order": "antiferromagnetic", "kind_of_order_is_decided_in_this_method": true, "net_moment_μB_per_formula_unit": 0.0, "site_moments_μB": {"Np": [0.93, -0.93], "O2": [0.05, -0.05]}, "with_spin_orbit": {"sizes_of_spin_moments_μB": {"Np": 0.87}}, "without_it_on_the_same_k_points": {"sizes_of_spin_moments_μB": {"Np": 0.93}}, "list_of_orders": [{"order": "the ground state's order (spins opposed in all of the Np–Np pairs at 4.34 Å and half at 7.59 Å)", "energy_meV_per_magnetic_atom": -11.2}, {"order": "spins opposed in half of the Np–Np pairs at 4.34 Å and half at 7.59 Å", "energy_meV_per_magnetic_atom": -5.6}, {"order": "parallel spins", "energy_meV_per_magnetic_atom": 0}, {"order": "spins opposed in none of the Np–Np pairs at 4.34 Å and all at 7.59 Å", "energy_meV_per_magnetic_atom": 0.1}]}, "ground_state": {"method": "r²SCAN+U", "program": "dft", "energy_above_hull_meV_per_atom": 0}, "notes_on_the_results": {"notes": ["By their coarse meshes of k-points, the list's energies can be several meV off.", "Spins are opposed in all of the Np–Np pairs at 4.34 Å and in none at 6.14 Å. The spins form alternating (110) layers, 3.1 Å apart. The pairs that O bridges at over 140° are Np–O–Np at 4.34 Å (180°), all opposed.", "This is the lowest state found from five collinear starts. The list's distances and energies, per Np, are from rougher runs with fewer k-points, on the structure relaxed from parallel spins. With the two compared states relaxed and with the full k-points, this state lies 11.2 meV per Np below parallel spins. The list leaves out the state without moments, which lies at +868.", "The electrons with a U may settle in several states, and this is the lowest that a search found in this cell."]}}